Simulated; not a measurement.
{"formula": "CsFe2Se3", "space_group": "Cmcm", "property": "surface energy and band edges", "of": {"face": "(1 3 0)", "termination": "Se, with Se at 0.88 Å beneath it as cut"}, "method": {"name": "r²SCAN+rVV10 on a slab, with HSE06 for the band edges that are marked so", "program": "dft", "known_error": "Magnets with a gap are untested, and on ten faces of other crystals ionisation energies were on average 0.8 eV too low in r²SCAN and 0.4 eV off in HSE06, and up to 1.7 and 1.1 too low."}, "notes": ["The slab was started in the crystal's magnetic order, and no other was tried at the face.", "The band edges are the crystal's own, and leave out the face's states in the gap.", "The moments are sizes, for each element's outermost atoms, however deep those lie. Each is within a sphere whose radius is about 0.4 of its atom's shortest bond, so a change in that bond at the face changes the value by that alone.", "The cut isn't flat, but goes round some atoms.", "The cut breaks 15.5 Cs–Se (3.68 to 3.95 Å) bonds per nm², for the two new faces together.", "The slab's atoms weren't shaken in DFT, so any distortion that orders the orbitals at the face may have been missed. In our tests with a U on six faces whose ions have a choice of orbitals, shaking lowered two surface energies, by 12 and 23%.", "The slab is bare and stoichiometric. A learned potential (PET-OMat) chose its cut and starting positions, from which r²SCAN+rVV10 relaxed it, with its middle held. A reconstruction may have been missed.", "The remaining notes are on the crystal's structure and ground state.", "Without a U, the gap in r²SCAN+rVV10 of a compound with moments on an open d shell can be several times too narrow.", "r²SCAN+rVV10 can choose the wrong magnetic order, or give one to a crystal that really has none."], "values": {"surface_energy_J_per_m2": 0.28, "ionisation_energy_eV": 5.28, "electron_affinity_eV": 3.99, "ionisation_energy_hse06_eV": 5.83, "electron_affinity_hse06_eV": 3.75, "gap_at_face_eV": 0.9, "filled_surface_states_above_valence_top_eV": 0.38, "tensile_surface_stress_averaged_over_directions_N_per_m": 0.0, "outer_atoms_move_out_from_slab_middle_A": {"Se": -0.08}, "moment_within_spheres_of_topmost_atoms_μB": {"Fe": 3.2}, "their_moment_within_spheres_in_the_crystal_μB": {"Fe": 3.19}}, "structure": {"cell": {"a": 9.711, "b": 11.84, "c": 5.733}, "sites": [["Cs", "4c", 0, 0.1626, 0.25], ["Fe", "8e", 0.3615, 0, 0], ["Se", "4c", 0, 0.6225, 0.25], ["Se", "8g", 0.2295, 0.8874, 0.25]], "relaxed_in": "r²SCAN+rVV10", "starting_structure": "a calculated one from the Materials Project", "slab": {"atoms": 72, "thickness_A": 21.9, "surface_cell": {"a": 5.73, "b": 15.72, "gamma": 90.0}}}, "ground_state": {"method": "r²SCAN+rVV10", "program": "dft", "energy_above_hull_meV_per_atom": 0, "magnetic_order": "antiferromagnetic"}, "run_times": {"this_property": ["The learned potential PET-OMat, first guess at the structure, which DFT may not use (24 atoms): 10 s on 4 vCPUs (AMD EPYC).", "The learned potential PET-OMat, screening and relaxations of candidate slabs, 3 runs (at most 96 atoms): from 39 s (1 face) to 7.1 min (12 faces) on 16 vCPUs (AMD EPYC), summing to 11 min.", "r²SCAN+rVV10 relaxation in a fixed cell, 6 runs (spin-polarised, cell with vacuum): from 36 s (48 atoms, 3 k-points, 4 steps) to 4.7 min (72 atoms, 8 k-points, 6 steps) on 16 vCPUs (AMD EPYC), summing to 9.8 min.", "r²SCAN+rVV10 single point, 12 runs (spin-polarised): from 13 s (24 atoms, 6 k-points, cell with vacuum) to 3.2 min (72 atoms, 10 k-points, cell with vacuum) on 16 vCPUs (AMD EPYC), summing to 12 min.", "r²SCAN+rVV10 single point with band energies, 4 runs (spin-polarised): from 10 s (24 atoms, 12 k-points, bands at 1 k-point) to 9.1 min (72 atoms, 10 k-points, bands at 18 k-points, cell with vacuum) on 16 vCPUs (AMD EPYC), summing to 17 min.", "HSE06 single point with band energies (24 atoms, 12 k-points, bands at 5 k-points, spin-polarised): 62 s on 32 vCPUs (AMD EPYC).", "HSE06 single point, 3 runs (spin-polarised, cell with vacuum): from 2.2 min (24 atoms, 6 k-points) to 13 min (48 atoms, 6 k-points) on 16 vCPUs (AMD EPYC), summing to 23 min.", "Together these used 20 vCPU-hours.", "These runs were for 3 cuts of its faces together."]}}